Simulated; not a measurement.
{"formula": "Ba2FeV2O8(OH)", "space_group": "P2_1/m", "property": "orbital make-up of the electronic states", "method": {"name": "r²SCAN+U (U = 2.5 eV on Fe and 1 eV on V), with Löwdin's projections of the states", "program": "our DFT code", "known_error": "In our tests on eleven compounds of Cr to Ni, VASP's U, which acts on other orbitals than our DFT code's, gave the d states 1 to 9 points more of the valence edge, in one made the lowest empty state another band's, and moved the d states' centre up by up to 0.4 eV and the anion's p down by up to 0.6 in the five where those were compared, while another choice of orbitals often changes a share by 10 to 60% of itself."}, "notes": ["Our DFT code projects the states on free atoms' orbitals, made orthogonal by Löwdin's method, and our own script averages over energy, so counts and shares are approximate.", "A shell's centre is the mean energy of the middle 80% of its filled states, over all its element's atoms, and its marks are the means around their 10% and 90% points. Its count includes its share of the bonds, so a formally empty shell has one too.", "What a shell has below the lowest energy that is counted, as in the 2s bands of N, O and F, is left out, so its count can be short.", "Energies are from the valence-band top, and states are counted down to −12 eV, or −17 for Ba 5p. A shell may have gaps between its marks, so its centre is a mean and needn't be a level. Weight in a distant band can pull a mark far out, and the centre too.", "The U lowers the filled states of the shell that it acts on and raises the empty ones, so these figures depend on its size.", "The shares of the highest filled and the lowest empty state are means over any states that are degenerate with them. Those within 0.3 eV can differ, since a flatter band nearby can outweigh that state.", "The rest of the states lies in shells that aren't named, such as most elements' outer s, or in no orbital, as between the atoms. Most metals' empty p shells aren't projected on, so their neighbours' counts and shares take in part of that weight.", "The empty d shell of Ba is projected on for the shares, and not for the counts.", "The d shell of Ba is wide enough to take in part of the neighbours' states, so its weight in the filled states can be too high.", "These states are calculated without spin–orbit coupling, which would split Ba 5p.", "The remaining notes are on the crystal's structure and ground state.", "In our tests on oxides, the gap in r²SCAN with a U missed measured ones by 0.5 eV on average, and was about as often too wide as too narrow.", "r²SCAN+U can choose the wrong magnetic order, or give one to a crystal that really has none."], "values": {"filled_shells": {"Ba 5p": {"electrons_per_atom": 5.9, "centre_eV": -9.94, "lower_mark_eV": -10.1, "upper_mark_eV": -9.0}, "Fe 3d": {"electrons_per_atom": 5.6, "centre_eV": -5.57, "lower_mark_eV": -6.7, "upper_mark_eV": -1.7}, "V 3d": {"electrons_per_atom": 3.0, "centre_eV": -2.79, "lower_mark_eV": -3.7, "upper_mark_eV": -1.9}, "O 2p": {"electrons_per_atom": 5.0, "centre_eV": -1.95, "lower_mark_eV": -4.1, "upper_mark_eV": -0.4}, "H 1s": {"electrons_per_atom": 0.3, "centre_eV": -5.75, "lower_mark_eV": -7.2, "upper_mark_eV": -3.4}}, "shares_within_0.3_eV_of_the_valence_band_top_percent": {"O 2p": 88, "Fe 3d": 7, "V 3d": 1, "Ba 5d": 1, "the rest": 2}, "shares_within_0.3_eV_of_the_conduction_band_bottom_percent": {"Fe 3d": 87, "O 2p": 7, "V 3d": 4, "the rest": 1}, "shares_of_the_highest_filled_state_percent": {"O 2p": 83, "Fe 3d": 11, "V 3d": 2, "Ba 5d": 1, "the rest": 3}, "shares_of_the_lowest_empty_state_percent": {"Fe 3d": 87, "O 2p": 6, "V 3d": 5, "the rest": 1}}, "structure": {"cell": {"a": 7.876, "b": 6.173, "c": 9.205, "beta": 113.13}, "sites": [["Ba", "2e", 0.2622, 0.25, 0.7533], ["Ba", "2e", 0.6783, 0.25, 0.589], ["Fe", "2a", 0, 0, 0], ["V", "2e", 0.0473, 0.25, 0.3345], ["V", "2e", 0.4369, 0.25, 0.1719], ["O", "2e", 0.1915, 0.25, 0.0479], ["O", "2e", 0.2703, 0.25, 0.4579], ["O", "2e", 0.5519, 0.25, 0.0521], ["O", "2e", 0.8225, 0.25, 0.9312], ["O", "2e", 0.9232, 0.25, 0.4461], ["O", "4f", 0.0053, 0.0144, 0.2191], ["O", "4f", 0.4986, 0.031, 0.2912], ["H", "2e", 0.7283, 0.25, 0.9767]], "relaxed_in": "r²SCAN+U (U = 2.5 eV on Fe and 1 eV on V)", "starting_structure": "a measured one from the Crystallography Open Database"}, "ground_state": {"method": "r²SCAN+U", "program": "our DFT code", "energy_above_hull_meV_per_atom": 0, "magnetic_order": "antiferromagnetic"}, "notes_on_the_results": {"notes": ["The highest energy at which Ba 5p holds most of the states is −9.73 eV, and the next band begins 2.50 eV above that."]}, "run_times": {"this_property": ["Our DFT code, r²SCAN+U single point with density of states, 2 runs (30 atoms, 48 k-points, 504-point k-mesh for the density of states, spin-polarised): 3.6 to 4.0 min each on 16 vCPUs (AMD EPYC).", "Of these, the runs added for the analysis of the shells (methods run: r²SCAN+U) used 58 vCPU-minutes.", "Of these, the runs added for the analysis of the band edges (methods run: r²SCAN+U) used 63 vCPU-minutes.", "A calculation may also rest on runs that weren't added for it."]}}